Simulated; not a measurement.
{"formula": "KCeNbO5", "space_group": "C2/c", "property": "effective masses", "method": {"name": "r²SCAN without spin–orbit coupling or phonons, as the bare bands' conductivity masses, averaged over each edge's carriers at 300 K", "program": "The DFT code and BoltzTraP2 26.3.1"}, "notes": ["A carrier's mass is the harmonic mean over directions.", "The distance to the next band is the least at one k-point, among the states within 0.1 eV of the edge.", "Values are capped at 50 mₑ. A heavier mass is only rough, and the interpolation's noise can make it far too light.", "Coordinates of k are in the reciprocal axes of the conventional cell.", "The remaining notes are on the crystal's structure and ground state.", "The gap in r²SCAN is typically 20 to 30% too narrow, by our tests."], "caution": "Some of these results are doubtful; see the notes after them.", "values": {"electron_mass_mₑ": "over 50", "electron_masses_by_direction_mₑ": {"at 7° from c": "over 50", "at 7° from the normal to the bc plane": "over 50", "along b": "over 50"}, "electron_density_of_states_mass_mₑ": "over 50", "conduction_bottom_at": "Γ", "distance_to_the_next_conduction_band_eV": 0.0, "hole_mass_mₑ": 1.7, "hole_masses_by_direction_mₑ": {"along c": 0.6, "along b": 34, "normal to the bc plane": "over 50"}, "hole_density_of_states_mass_mₑ": 5.8, "effective_density_of_valence_states_at_300_K_per_cm3": 3.5e+20, "valence_top_at": "zone-boundary point k = (0, 1, 0)", "distance_to_the_next_valence_band_eV": 0.58}, "structure": {"cell": {"a": 7.609, "b": 10.174, "c": 8.014, "beta": 113.65}, "sites": [["K", "4e", 0, 0.3281, 0.25], ["Ce", "4a", 0, 0, 0], ["Nb", "4e", 0, 0.6842, 0.25], ["O", "4e", 0, 0.0659, 0.25], ["O", "8f", 0.098, 0.21, 0.6188], ["O", "8f", 0.186, 0.4254, 0.9078]], "relaxed_in": "r²SCAN", "starting_structure": "a calculated one from the Alexandria database"}, "ground_state": {"method": "r²SCAN", "program": "dft", "energy_above_hull_meV_per_atom": 115, "magnetic_order": "none"}, "notes_on_the_results": {"notes": ["The conduction band comes within 0.02 eV of its bottom at the zone-boundary point k = (0, 1, 0) too.", "Electrons, whose edge lies at Γ: 570 mₑ at 7° from c, 1300 at 7° from the normal to the bc plane and 1900 along b, with a harmonic mean of 980. Their band comes within 0.02 eV of that edge at the zone-boundary point k = (0, 1, 0), where the gap counts as direct. Their density-of-states mass, with all bands and valleys, is 56 mₑ. At the edge's own wavevector, the next band lies 0.02 eV higher. Among the states within 0.1 eV of the edge, that vertical distance falls to zero.", "Holes, whose edge lies at the zone-boundary point k = (0, 1, 0): 0.60 mₑ along c, 33.9 along b and 69 normal to the bc plane, with a harmonic mean of 1.74. Their density-of-states mass, with all bands and valleys, is 5.84 mₑ. At the edge's own wavevector, the next band lies 0.68 eV lower. Among the states within 0.1 eV of the edge, that vertical distance falls to about 0.58 eV.", "The gap of these bands, 2.32 eV, is well under HSE06's with spin–orbit coupling, 3.88, so their edges may be other states than the real ones, or have other shapes.", "The conduction band may be cerium's 4f, which r²SCAN misplaces.", "A check of the slopes at some points suggests that the interpolation makes the electrons about 8% too heavy."], "on_the_method": {"known_error": "We have no test on bands as narrow as its electrons', whose masses depend strongly on the functional, and whose real carriers often hop as small polarons."}}, "run_times": {"this_property": ["r²SCAN single point with band energies, 5 runs (16 atoms, 36 k-points): from 9 s (bands at 60 k-points) to 38 s (bands at 320 k-points) on 16 vCPUs, summing to 1.8 min.", "BoltzTraP2, band interpolation and Boltzmann transport (16 atoms, 12 bands, 588 irreducible k-points): 11 s on 4 vCPUs (AMD EPYC).", "Together these used 29 vCPU-minutes."]}}